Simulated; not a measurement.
{"material": "amorphous Sb₄₀Se₃₇Te₂₃", "family": "infrared chalcogenide glasses", "design": {"base": "Sb", "second": "Te", "second_percent": 23, "third": "Se", "third_percent": 37, "fourth": null, "fourth_percent": 0}, "nominal_atomic_percent": {"Sb": 40.0, "Se": 37.0, "Te": 23.0}, "method": "One cell of this glass, which learned potentials quenched from the melt and DFT then relaxed. One cell's values scatter about the glass's. The melts were cooled under a load, which was chosen to bring six trial glasses near their measured densities. So fast a quench leaves more disorder than a real glass has, and the composition may really crystallise or unmix. VASP then calculated the cells in r²SCAN+rVV10 at one k-point, without spin. A cell counts as relaxed if no force is over 0.15 eV/Å. A learned potential proposes how the ions follow a strain or a field, and directions in which it slides are pinned. That can leave one cell's modulus a fifth too high. The moduli are Voigt's averages, an upper bound. Neighbours are counted within 0.4 Å of the sum of their covalent radii but not across four-membered rings, and their means are over the atoms. The mean bond length averages each kind of bond's median. The formation energy is from the elements' crystals and molecules, whose runs had their own cutoff and k-meshes, with no correction. The electrons' responses are plain r²SCAN's. The spectrum is of independent electrons on a finer mesh, with the empty bands raised by HSE06's shift. Tauc's line is fitted where α is 100,000 to 400,000 per cm. The index is at 1550 nm, from that spectrum alone. The index leaves out the defects' absorption, below the Tauc gap or under 0.25 eV in r²SCAN. A nearly gapless cell's index can be a fifth from the others'.", "check_against_measurements": {"summary": "Against measurements on chalcogenide films and glasses, this method's mean error, and its root-mean-square error in a change, were: density 3% low and 4% (32 cases, and 1 with no value); Young's modulus 14% low and 20% (32 cases); index 7% high and 11% (18 cases); dielectric constant κ 4% high and 24% (8 cases, and 2 with no value); Tauc gap 22% low and 29% (27 cases). Over amorphous materials of all sorts, they were 1% high and 2% for 50 bond lengths, and 1% high and 13% for 53 coordination numbers. Between like materials the Tauc gap did no better than predicting no change. There were too few cases to judge dielectric constant κ. No formation energy or thermal conductivity was compared.", "properties": {"density": {"bar": "met", "least_change_taken_as_resolved": "10%"}, "Young's modulus": {"bar": "missed, with an error in a change of 20%, against a bar of 13% and 44% for predicting no change", "least_change_taken_as_resolved": "22%"}, "refractive index": {"bar": "missed, with an error in a change of 11%, against a bar of 3.5% and 22% for predicting no change", "least_change_taken_as_resolved": "13%"}, "mean bond length": {"bar": "missed, with an error in a change of 2.7% among films, against a bar of 2% and 22% for predicting no change", "least_change_taken_as_resolved": "4%"}, "mean coordination number": {"bar": "missed, with an error in a change of 13% (15% among films), against a bar of 10% and 69% for predicting no change", "least_change_taken_as_resolved": "17%"}}, "failed": {"Tauc gap, between like materials": "an error in a change of 29%, against a bar of 9% and 24% for predicting no change"}}, "atoms_in_the_cell": {"Sb": 40, "Se": 37, "Te": 23}, "density_g_per_cm3": 5.4, "youngs_modulus_gpa": 17.765, "mean_coordination": 2.56, "mean_bond_length_angstrom": 2.742, "formation_energy_ev_per_atom": -0.111, "static_dielectric_constant": 31.138, "refractive_index": 3.795, "tauc_gap_ev": 1.043, "bulk_modulus_gpa": 16.213, "shear_modulus_gpa": 6.742, "electronic_dielectric_constant": 12.792, "hse06_gap_between_levels_at_gamma_ev": 1.188, "failures": [], "structure_from_the_learned_potential": {"cubic_cell_side_angstrom": 14.641, "positions_angstrom": {"Sb": [[9.204, 14.169, 2.317], [1.202, 2.435, 7.931], [6.463, 8.188, 8.818], [6.241, 14.11, 4.658], [0.759, 3.507, 3.5], [10.751, 6.719, 5.357], [10.368, 11.834, 11.852], [3.805, 7.572, 0.051], [13.496, 9.383, 10.771], [4.203, 3.701, 14.034], [5.781, 12.58, 12.014], [14.318, 11.802, 0.549], [2.165, 11.278, 11.505], [10.759, 9.168, 8.633], [10.325, 1.637, 14.384], [0.745, 12.839, 7.423], [7.16, 1.868, 9.245], [13.645, 9.759, 5.62], [5.581, 12.987, 7.225], [0.088, 7.88, 2.281], [10.244, 10.872, 1.032], [2.367, 14.417, 14.47], [10.67, 7.079, 12.454], [2.154, 0.007, 3.991], [7.456, 8.232, 3.538], [4.225, 10.605, 4.017], [7.892, 4.803, 1.714], [8.553, 5.283, 8.368], [4.563, 3.49, 3.267], [11.513, 4.873, 1.244], [0.303, 5.415, 10.234], [4.517, 5.047, 7.892], [7.308, 1.259, 13.121], [0.483, 6.219, 6.278], [10.445, 13.536, 8.542], [0.5, 4.927, 14.395], [11.804, 12.58, 4.386], [7.243, 8.671, 14.005], [2.938, 9.336, 7.388], [13.681, 1.668, 12.606]], "Se": [[5.902, 14.044, 14.197], [11.187, 0.869, 12.09], [5.521, 9.202, 2.091], [10.34, 4.535, 6.615], [5.843, 5.997, 14.402], [6.764, 3.756, 7.091], [3.087, 12.253, 6.346], [8.248, 7.625, 11.864], [2.189, 3.636, 10.041], [7.877, 14.455, 11.036], [8.917, 11.667, 3.157], [9.959, 3.893, 3.059], [3.893, 11.212, 13.411], [0.377, 14.126, 1.636], [10.712, 11.773, 6.627], [14.525, 12.559, 4.951], [13.393, 4.247, 12.228], [6.786, 5.764, 3.974], [0.62, 10.345, 8.294], [4.669, 12.923, 2.889], [11.151, 13.38, 0.741], [2.021, 7.004, 8.398], [5.545, 2.84, 11.983], [1.911, 2.042, 13.303], [2.371, 4.349, 5.446], [0.027, 1.432, 4.824], [2.872, 1.758, 2.123], [0.803, 9.256, 12.457], [1.235, 8.618, 4.892], [12.703, 7.589, 6.983], [13.759, 7.121, 14.476], [11.65, 9.658, 12.765], [9.136, 8.35, 6.805], [5.314, 7.253, 6.669], [8.295, 11.158, 13.869], [11.108, 6.741, 9.931], [0.541, 13.076, 12.97]], "Te": [[5.646, 5.924, 10.325], [14.3, 0.723, 9.733], [12.294, 9.311, 3.106], [13.586, 4.225, 8.022], [12.908, 2.367, 0.922], [4.434, 1.551, 5.444], [6.602, 2.232, 1.738], [12.413, 0.724, 7.615], [6.437, 10.541, 5.811], [2.627, 5.773, 12.611], [9.252, 7.78, 1.209], [3.616, 14.172, 11.035], [9.48, 3.264, 10.056], [9.586, 4.286, 13.659], [13.288, 5.432, 3.834], [4.468, 10.08, 9.68], [1.767, 10.226, 1.45], [2.568, 6.014, 2.006], [8.344, 0.345, 7.163], [4.028, 0.743, 8.567], [12.895, 12.103, 10.297], [10.962, 0.613, 4.292], [8.677, 10.836, 9.82]]}}, "structure_relaxed_by_dft": {"cubic_cell_side_angstrom": 14.886, "positions_angstrom": {"Sb": [[9.409, 14.192, 2.097], [1.021, 2.564, 7.759], [6.526, 8.297, 9.017], [6.095, 14.151, 4.665], [0.909, 3.693, 3.445], [10.968, 7.064, 5.48], [10.647, 11.959, 12.044], [4.095, 7.783, 0.228], [14.061, 9.598, 10.629], [4.399, 3.979, 14.444], [5.881, 12.81, 12.455], [14.742, 11.945, 0.801], [2.36, 11.547, 11.74], [11.034, 9.39, 8.769], [10.477, 1.54, 14.397], [0.245, 13.439, 8.184], [7.026, 1.928, 9.293], [14.04, 10.02, 5.696], [5.333, 12.818, 7.165], [0.228, 7.95, 2.374], [10.618, 10.934, 1.042], [2.714, 14.5, 14.286], [10.894, 7.37, 12.491], [1.969, 14.865, 4.071], [7.626, 8.329, 3.413], [4.212, 10.638, 4.172], [8.16, 4.861, 1.711], [8.619, 5.473, 8.419], [4.732, 3.252, 3.428], [11.959, 4.703, 1.157], [0.631, 5.414, 10.34], [4.562, 5.141, 8.05], [7.374, 1.342, 13.352], [0.485, 6.269, 6.352], [10.443, 14.016, 8.65], [0.596, 5.112, 14.706], [11.981, 12.954, 4.656], [7.487, 8.959, 14.228], [2.937, 9.416, 7.627], [14.111, 1.688, 13.213]], "Se": [[6.208, 14.278, 14.615], [11.461, 0.976, 12.186], [5.751, 9.37, 1.938], [10.475, 4.849, 6.69], [6.037, 6.06, 14.638], [6.898, 3.909, 7.17], [2.996, 11.93, 6.276], [8.422, 7.814, 12.064], [2.137, 3.318, 10.043], [7.823, 14.878, 11.196], [9.289, 11.764, 3.163], [10.321, 4.185, 3.081], [4.045, 11.262, 13.695], [0.428, 14.244, 1.851], [10.802, 12.156, 6.838], [14.491, 13.362, 5.597], [13.854, 4.241, 12.712], [7.021, 5.904, 3.935], [0.665, 10.42, 8.508], [4.493, 12.963, 2.963], [11.527, 13.409, 0.736], [2.137, 6.83, 8.564], [5.543, 2.947, 12.356], [1.86, 2.017, 13.713], [2.403, 4.485, 5.512], [14.857, 1.637, 4.707], [2.955, 1.734, 2.238], [0.965, 9.385, 12.445], [1.347, 8.762, 5.095], [13.0, 7.872, 6.993], [14.166, 7.336, 14.803], [11.906, 9.818, 12.932], [9.378, 8.662, 6.934], [5.392, 7.36, 6.855], [8.57, 11.354, 14.193], [11.272, 6.954, 9.976], [0.627, 13.125, 13.335]], "Te": [[5.609, 6.049, 10.508], [13.937, 1.036, 9.292], [12.782, 9.653, 3.118], [13.712, 4.598, 8.267], [13.054, 1.986, 1.051], [4.546, 1.431, 5.635], [6.862, 2.262, 1.862], [11.854, 1.302, 7.496], [6.609, 10.646, 5.779], [2.735, 5.831, 12.922], [9.409, 7.854, 1.129], [3.77, 14.463, 11.583], [9.255, 3.36, 10.18], [9.947, 4.29, 13.929], [13.582, 5.478, 3.964], [4.635, 10.369, 9.783], [1.933, 10.266, 1.555], [2.86, 6.27, 2.209], [8.139, 0.162, 7.331], [2.66, 0.009, 8.044], [13.144, 12.333, 10.536], [10.789, 0.588, 4.218], [8.966, 11.035, 9.95]]}}, "run_times": ["melt and quench on a learned NEP in LAMMPS, and an anneal on PET-MAD-S 1.6, 6 runs (100 atoms): 1,340 to 1,721 s each on 4 vCPUs (AMD EPYC).", "r²SCAN+rVV10 relaxation in VASP, 6 runs (100 atoms): 573 to 3,196 s each on 16 vCPUs (AMD EPYC, Intel Xeon).", "r²SCAN response to a field in VASP, with no result: 114 s on 16 vCPUs (AMD EPYC).", "r²SCAN+rVV10 elastic constants in VASP, 6 runs (100 atoms): 952 to 1,583 s each on 16 vCPUs (AMD EPYC).", "HSE06 levels in VASP, 4 runs (100 atoms): 215 to 309 s each on 16 vCPUs (AMD EPYC).", "r²SCAN optical spectrum in VASP, 4 runs (100 atoms): 491 to 962 s each on 16 vCPUs (AMD EPYC, Intel Xeon).", "r²SCAN response to a field in VASP, 3 runs (100 atoms): 1,972 to 3,563 s each on 16 vCPUs (AMD EPYC).", "r²SCAN+rVV10 force constants in VASP, 3 runs (100 atoms): 618 to 953 s each on 16 vCPUs (AMD EPYC, Intel Xeon)."]}